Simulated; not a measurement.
{"formula": "SrNp2F11", "space_group": "Ibam", "property": "relaxed structure and formation energy", "method": {"name": "r²SCAN+U (U = 1 eV on Np)", "program": "dft", "known_error": "On 18 oxides and halides of Np and Pu in our tests, each left out of the fit of its elements' energies, it missed measured formation enthalpies by 0.04 eV per atom on average, but, partly against estimated enthalpies, it put some halides 0.05 to 0.27 too low."}, "notes": ["A learned potential took the relaxation's first steps, and DFT finished it. No distortion of lower symmetry was looked for, except any that an order of spins or orbitals brings, so the crystal may be unstable against one.", "The values with spin–orbit coupling rest on a further run, with no atom moved and the spins started along c. All the others leave it out.", "The hull is built from a list of measured and predicted phases of these elements, in the same method. Most of those were relaxed by a learned potential and then loosely by DFT, which in a few left the potential's cell as it was.", "The energies of the metals with a U, and of O₂, F₂ and Cl₂, each have a shift that is fitted to measured formation enthalpies.", "In our tests on halides, partly against estimated enthalpies, the method favoured trivalent Np too much, by up to 0.25 eV per atom, which bears on the energy above the hull.", "The states at the Fermi level are averaged over about 0.1 eV.", "A label such as F1 counts that element's sites, in the structure's order.", "The formation energy is relative to fcc Sr (ferromagnetic in r²SCAN, unlike the real metal; the moments lower that metal by about 8 meV per Sr atom), Np's fitted energy and F₂'s fitted energy.", "Our list of phases has no other structure of this formula, so none was compared.", "The moments on neptunium are the spins alone, without the orbital moment, which opposes the spin and is usually as large or larger. The real moments on neptunium, and their order, may be quite different, or they may vanish.", "Neptunium has no stable isotope, so this crystal is radioactive.", "The formation energy isn't corrected for spin–orbit coupling.", "r²SCAN+U can choose the wrong magnetic order, or give one to a crystal that really has none."], "caution": "Some of these results are doubtful; see the notes after them.", "values": {"formation_energy_eV_per_atom": -3.796, "energy_above_hull_meV_per_atom": 57, "band_gap_eV": 0.0, "states_at_fermi_level_per_eV_per_atom": 0.41, "unenhanced_sommerfeld_coefficient_mJ_per_K2_per_mol_of_atoms": 0.98, "density_g_per_cm3": 5.05, "volume_Å3_per_atom": 18.08, "magnetic_order": "ferromagnetic", "kind_of_order_is_decided_in_this_method": false, "net_moment_μB_per_formula_unit": 5.0, "band_gap_with_spin_orbit_eV": 0.0, "states_at_fermi_level_with_spin_orbit_per_eV_per_atom": 0.41, "dimensions_of_bonding": 3, "is_polar": false, "nearest_neighbours_Å": {"Np–F": 2.12, "Sr–F": 2.49}, "neighbours": {"Sr": "8 F (4 at 2.49 and 4 at 2.52 Å) [SrF₈ square antiprism]", "Np": "7 F at 2.12 to 2.39 Å", "F1": "2 Np at 2.27 Å (180° apart)", "F2": "2 Np at 2.16 and 2.39 Å (157° apart)", "F3": "1 Np at 2.12 Å and 1 Sr at 2.49 Å", "F4": "1 Np at 2.12 Å and 1 Sr at 2.52 Å"}, "lowest_mixture_of_other_formulas": [{"formula": "SrNpF6", "space_group": "P2_1/m", "share_of_atoms": 0.571, "formation_energy_eV_per_atom": -4.112, "structure_is_from": "our own calculations"}, {"formula": "NpF6", "space_group": "Pnma", "share_of_atoms": 0.25, "formation_energy_eV_per_atom": -3.188, "structure_is_from": "the Materials Project"}, {"formula": "NpF4", "space_group": "C2/c", "share_of_atoms": 0.179, "formation_energy_eV_per_atom": -3.96, "structure_is_from": "OQMD"}], "energy_above_that_mixture_meV_per_atom": 57}, "structure": {"cell": {"a": 8.434, "b": 10.522, "c": 11.412}, "sites": [["Sr", "4a", 0, 0, 0.25], ["Np", "8j", 0.1478, 0.3194, 0], ["F", "4d", 0.5, 0, 0], ["F", "8j", 0.1326, 0.7136, 0], ["F", "16k", 0.0911, 0.1862, 0.1326], ["F", "16k", 0.2338, 0.0743, 0.3692]], "relaxed_in": "r²SCAN+U (U = 1 eV on Np)", "before_relaxation": {"source": "a calculated one from the Alexandria database", "space_group": "Ibam", "cell": {"a": 8.562, "b": 10.498, "c": 11.505}, "sites": [["Sr", "4a", 0, 0, 0.25], ["Np", "8j", 0.15, 0.3206, 0], ["F", "4d", 0.5, 0, 0], ["F", "8j", 0.1363, 0.7147, 0], ["F", "16k", 0.0895, 0.1911, 0.1342], ["F", "16k", 0.234, 0.0713, 0.3711]]}}, "notes_on_the_results": {"notes": ["Through its 8 F, Sr shares corners with 8 Np. Through its 7 F, Np shares corners with 4 Sr and 3 Np.", "The relaxed crystal is itself among the listed phases, one from Alexandria.", "The magnetic order is undecided, since the lowest states are too close to rank with confidence.", "Occupations of the f shells' natural orbitals, out of 1 for each spin, with U = 1 eV on Np: Np, majority 0.99 × 2, 0.59, 0.17, 0.11, 0.08, 0.07 and minority 0.12 × 2, 0.08, 0.06, 0.05, 0.04, 0.02. These 5f orbitals are found without spin–orbit coupling, which would mix them, so the real states are combinations of them.", "The electrons with a U may settle in several states, and this is the lowest that a search found in this cell.", "Any gap is under 0.05 eV. Its Fermi level lies about 0.2 eV above a gap of about 0.7 eV, with 2 electrons between them for every 28 atoms, and about 0.2 eV below a gap of about 1.1 eV, with 2 holes between them for every 28 atoms.", "The crystal comes out as a metal with its U, which suits insulators: a U favours moments, and an order of charges or orbitals that would open a gap can be missed."]}, "run_times": {"relaxation_and_ground_state": ["The learned potential PET-OMat, first guess at the structure, which DFT may not use (28 atoms): 11 s on 4 vCPUs (AMD EPYC).", "r²SCAN+U single point, 4 runs (28 atoms, spin-polarised): from 51 s (16 k-points, light settings) to 2.1 min (3×3×3 k-mesh) on 4 vCPUs, summing to 5.2 min.", "r²SCAN+U single point, 14 runs: from 34 s (28 atoms, 4×4×4 k-mesh, spin-polarised, light settings) to 5.3 min (56 atoms, 128 k-points, spin-polarised) on 16 vCPUs, summing to 25 min.", "r²SCAN+U single point (112 atoms, 16 k-points, spin-polarised, light settings): 3.6 min on 32 vCPUs (AMD EPYC).", "r²SCAN+U search for the lowest filling of the orbitals, 2 runs (28 atoms, 2×2×2 k-mesh, spin-polarised, light settings): 50 s to 3.4 min each on 4 vCPUs.", "r²SCAN+U relaxation (28 atoms, 96 k-points, spin-polarised, 7 steps): 7.8 min on 16 vCPUs (Intel Xeon).", "r²SCAN+U single point, with its SCF unconverged, 2 runs (112 atoms, 64 k-points, spin-polarised): 43 to 93 min each on 32 vCPUs (AMD EPYC).", "r²SCAN+U single point, out of memory (112 atoms, 64 k-points, spin-polarised): 23 s on 32 vCPUs (AMD EPYC).", "r²SCAN+U single point with band energies, 2 runs (28 atoms, 256 k-points, spin-polarised): 3.0 min (bands at 16 k-points) and 3.3 min (bands at 109 k-points) on 16 vCPUs.", "r²SCAN+U single point with density of states (28 atoms, 45 k-points, 360-point k-mesh for the density of states, spin-polarised): 1.9 min on 16 vCPUs (Intel Xeon).", "r²SCAN+U+SOC single point with density of states (28 atoms, 45 k-points, 360-point k-mesh for the density of states): 18 min on 16 vCPUs (Intel Xeon).", "Together these used 91 vCPU-hours."]}}